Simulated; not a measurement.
{"formula": "Co2Ti3Sb(PO4)6", "space_group": "P1", "property": "relaxed structure and formation energy", "method": {"name": "r²SCAN+U (U = 2.3 eV on Co and 1.4 eV on Ti)", "program": "dft", "known_error": "On oxides and halides with a U in our tests, it missed measured formation enthalpies by 0.03 eV per atom and volumes by 1% on average. Its competing phases and elements may have used one too. Put on one zero, their energies agreed within 0.13 meV per atom in nine of ten, but about one magnetic run in fifty ended in another state."}, "notes": ["A learned potential took the relaxation's first steps, and DFT finished it. No distortion of lower symmetry was looked for, except any that an order of spins or orbitals brings, so the crystal may be unstable against one.", "The values with spin–orbit coupling rest on a further run, with no atom moved and the spins started along c. All the others leave it out.", "The hull is built from a list of measured and predicted phases of these elements, in the same method. Most of those were relaxed by a learned potential and then loosely by DFT, which in a few left the potential's cell as it was.", "The energies of the metals with a U, and of O₂, F₂ and Cl₂, each have a shift that is fitted to measured formation enthalpies.", "A label such as Co1 counts that element's sites, in the structure's order.", "The formation energy is relative to Co's fitted energy, Ti's fitted energy, rhombohedral Sb, black P (measured enthalpies usually start from red P or else from white P, which lies higher) and O₂'s fitted energy.", "In our tests on oxides, the gap in r²SCAN with a U missed measured ones by 0.5 eV on average, and was about as often too wide as too narrow.", "r²SCAN+U can choose the wrong magnetic order, or give one to a crystal that really has none.", "With a U, an order of the d orbitals can distort a crystal far more than it really does."], "caution": "Some of these results are doubtful; see the notes after them.", "values": {"formation_energy_eV_per_atom": -2.486, "energy_above_hull_meV_per_atom": 58, "band_gap_eV": 0.66, "gap_is_direct": false, "least_direct_gap_eV": 0.68, "density_g_per_cm3": 3.55, "volume_Å3_per_atom": 12.37, "magnetic_order": "ferrimagnetic", "kind_of_order_is_decided_in_this_method": false, "net_moment_μB_per_formula_unit": 5.0, "formation_energy_with_spin_orbit_eV_per_atom": -2.485, "band_gap_with_spin_orbit_eV": 0.66, "dimensions_of_bonding": 3, "is_polar": true, "nearest_neighbours_Å": {"P–O": 1.5, "Ti–O": 1.88, "Co–O": 2.12, "Sb–O": 2.23}, "neighbours": {"Co1": "6 O at 2.12 to 2.18 Å", "Co2": "6 O at 2.14 to 2.25 Å", "Ti1": "6 O at 1.95 to 2.15 Å [TiO₆ octahedron, uneven bonds, angles 77 to 99°]", "Ti2": "6 O at 1.88 to 1.98 Å [TiO₆ octahedron, angles 78 to 99°]", "Ti3": "6 O at 1.90 to 2.03 Å [TiO₆ octahedron, angles 78 to 100°]", "Sb": "6 O at 2.23 to 2.26 Å", "P1, P2, P3, P4, P5 and P6": "4 O at 1.50 to 1.57 Å", "O1, O6 and O21": "1 P at 1.55 Å, 1 Co at 2.16 to 2.18 Å and 1 Sb at 2.24 to 2.26 Å", "O2, O5, O8, O10, O13, O14, O17, O18 and O23": "1 P at 1.53 to 1.57 Å, 1 Ti at 1.96 to 2.15 Å and 1 Co at 2.12 to 2.25 Å", "O3, O7, O11, O12, O15, O16, O19, O20 and O24": "1 P at 1.51 to 1.54 Å and 1 Ti at 1.88 to 2.02 Å (P–O–Ti 153 to 167°)", "O4, O9 and O22": "1 P at 1.50 to 1.51 Å and 1 Sb at 2.23 to 2.26 Å (P–O–Sb 118 to 125°)"}, "shortest_distances_of_other_pairs_Å": {"Co–Ti": 2.94, "Co–Sb": 3.12, "Ti–Sb": 3.97}, "lowest_mixture_of_other_formulas": [{"formula": "CoTi4(PO4)6", "space_group": "R-3", "share_of_atoms": 0.729, "formation_energy_eV_per_atom": -2.745, "structure_is_from": "the Materials Project"}, {"formula": "Co3(PO4)2", "space_group": "P2_1/c", "share_of_atoms": 0.15, "formation_energy_eV_per_atom": -2.041, "structure_is_from": "the Materials Project"}, {"formula": "SbPO4", "space_group": "P2_1/m", "share_of_atoms": 0.111, "formation_energy_eV_per_atom": -2.124, "structure_is_from": "the Materials Project"}, {"formula": "Sb", "share_of_atoms": 0.009}], "energy_above_that_mixture_meV_per_atom": 58}, "structure": {"cell": {"a": 8.418, "b": 8.433, "c": 8.46, "alpha": 62.15, "beta": 62.14, "gamma": 62.23}, "sites": [["Co", "1a", 0, 0, 0], ["Co", "1a", 0.4906, 0.5005, 0.5012], ["Ti", "1a", 0.3466, 0.3483, 0.3509], ["Ti", "1a", 0.6453, 0.6472, 0.6414], ["Ti", "1a", 0.8555, 0.8538, 0.856], ["Sb", "1a", 0.157, 0.1559, 0.1474], ["P", "1a", 0.047, 0.749, 0.4529], ["P", "1a", 0.2465, 0.5568, 0.9254], ["P", "1a", 0.4575, 0.049, 0.7431], ["P", "1a", 0.5564, 0.928, 0.2441], ["P", "1a", 0.7441, 0.4556, 0.0452], ["P", "1a", 0.9298, 0.2464, 0.5594], ["O", "1a", 0.0526, 0.9109, 0.2614], ["O", "1a", 0.0877, 0.7511, 0.9327], ["O", "1a", 0.0988, 0.3118, 0.4914], ["O", "1a", 0.1801, 0.4288, 0.9084], ["O", "1a", 0.2382, 0.5915, 0.437], ["O", "1a", 0.2652, 0.0531, 0.9037], ["O", "1a", 0.311, 0.4772, 0.0944], ["O", "1a", 0.4057, 0.598, 0.7342], ["O", "1a", 0.4223, 0.9189, 0.1789], ["O", "1a", 0.4408, 0.2406, 0.5862], ["O", "1a", 0.4847, 0.0965, 0.3074], ["O", "1a", 0.5111, 0.8892, 0.6707], ["O", "1a", 0.5845, 0.4364, 0.2346], ["O", "1a", 0.5923, 0.7357, 0.4034], ["O", "1a", 0.6198, 0.0044, 0.8099], ["O", "1a", 0.6762, 0.512, 0.8814], ["O", "1a", 0.7377, 0.4053, 0.5941], ["O", "1a", 0.7514, 0.9307, 0.0862], ["O", "1a", 0.8082, 0.6185, 0.0052], ["O", "1a", 0.887, 0.6785, 0.5012], ["O", "1a", 0.9059, 0.2643, 0.0493], ["O", "1a", 0.9277, 0.1804, 0.4231], ["O", "1a", 0.9333, 0.0874, 0.7527], ["O", "1a", 0.9995, 0.8119, 0.6186]], "relaxed_in": "r²SCAN+U (U = 2.3 eV on Co and 1.4 eV on Ti)", "before_relaxation": {"source": "a calculated one from the Alexandria database", "space_group": "R3", "cell": {"a": 8.769, "c": 21.063}, "sites": [["Co", "3a", 0, 0, 0], ["Co", "3a", 0, 0, 0.4973], ["Ti", "3a", 0, 0, 0.1419], ["Ti", "3a", 0, 0, 0.3537], ["Ti", "3a", 0, 0, 0.6434], ["Sb", "3a", 0, 0, 0.8551], ["P", "9b", 0.0032, 0.305, 0.7474], ["P", "9b", 0.0138, 0.7199, 0.2497], ["O", "9b", 0.0013, 0.1863, 0.6917], ["O", "9b", 0.0053, 0.8142, 0.188], ["O", "9b", 0.034, 0.8228, 0.9296], ["O", "9b", 0.0444, 0.8444, 0.3056], ["O", "9b", 0.1132, 0.4389, 0.478], ["O", "9b", 0.1611, 0.4872, 0.0799], ["O", "9b", 0.1743, 0.6904, 0.2431], ["O", "9b", 0.1768, 0.485, 0.7409]]}}, "notes_on_the_results": {"notes": ["The lowest orders that were compared lie within 1 meV per magnetic atom of each other, so in this method the crystal would order only below about 10 K, if at all, unless other pairs of spins couple more strongly.", "The crystal's relaxation began in space group R3 with 36 atoms in the primitive cell, and didn't keep that symmetry.", "Through its 6 O, Co1 shares faces with 1 Ti and 1 Sb, and corners with 6 P. Through its 6 O, Co2 shares faces with 2 Ti, and corners with 6 P. Through its 6 O, each Ti shares a face with 1 Co, and corners with 6 P. Through its 6 O, Sb shares a face with 1 Co, and corners with 6 P. Through its 4 O, each P shares corners with 2 Co, 3 Ti and 1 Sb.", "No other structure of this formula was found to lie lower.", "The magnetic order is undecided, since the lowest states are too close to rank with confidence.", "Occupations of the d shells' natural orbitals, out of 1 for each spin, with U = 2.3 eV on Co and 1.4 eV on Ti: Co1, majority 1.00 × 3, 0.99 × 2 and minority 1.00, 0.99, 0.09 × 2, 0.03; Co2, majority 1.00 × 4, 0.99 and minority 1.00, 0.99, 0.09 × 2, 0.03; Ti3, 0.28, 0.27, 0.17 × 2, 0.13 in both spins; Ti2, 0.28 × 2, 0.17 × 2, 0.14 in both spins. Other sites are left out.", "The electrons with a U may settle in several states, and this is the lowest that a search found in this cell. The orbitals with a U have less symmetry than the starting structure, and the atoms were free to follow.", "The band gap runs from the top of the valence bands at the zone-boundary point k = (0, 0, 0.5) in the minority spin to the bottom of the conduction bands at Γ in the other. The least direct gap within one spin lies at Γ. Here k is in the reciprocal axes of the conventional cell."]}, "run_times": {"relaxation_and_ground_state": ["The learned potential PET-OMat, first guess at the structure, which DFT may not use (36 atoms): 10 s on 4 vCPUs (Intel Xeon).", "r²SCAN+U single point, 3 runs (36 atoms, 3×3×3 k-mesh, spin-polarised): 44 s to 7.0 min each on 16 vCPUs (AMD EPYC), summing to 8.7 min.", "r²SCAN+U search for the lowest filling of the orbitals, 3 runs (36 atoms, spin-polarised, light settings): from 72 s (8 k-points) to 28 min (9 k-points) on 4 vCPUs (AMD EPYC), summing to 42 min.", "r²SCAN+U single point, 33 runs: from 20 s (36 atoms, 3×3×3 k-mesh, spin-polarised, light settings) to 6.8 min (72 atoms, 72 k-points, spin-polarised) on 16 vCPUs (AMD EPYC), summing to 45 min.", "r²SCAN+U relaxation, 6 runs (36 atoms, spin-polarised): from 1.9 min (108 k-points, 2 steps) to 7.8 min (144 k-points, 6 steps) on 16 vCPUs (AMD EPYC), summing to 31 min.", "r²SCAN+U single point with band energies, 3 runs (36 atoms, spin-polarised): from 54 s (3×3×3 k-mesh, bands at 14 k-points) to 4.9 min (144 k-points, bands at 161 k-points) on 16 vCPUs (AMD EPYC), summing to 8.4 min.", "r²SCAN+U+SOC single point with band energies (36 atoms, 3×3×3 k-mesh, bands at 14 k-points): 13 min on 16 vCPUs (AMD EPYC).", "Together these used 31 vCPU-hours."]}}